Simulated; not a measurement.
{"formula": "Cd4SeS3", "space_group": "Pmn2_1", "property": "point defect", "of": {"defect": "Se on S's site", "site": ["S", "4b", 0.2491, 0.3342, 0.1104]}, "method": {"name": "HSE06 supercell at one k-point, with the atoms held where r²SCAN+rVV10 left them after a search in PBEsol, and corrected for its size", "program": "VASP 6.6.1, with our DFT code for the band gap and the permittivities, and pydefect 0.10.1 for the correction"}, "notes": ["Charges from +2 to −2 were calculated, in a supercell of 48 atoms whose images lie 9.9 Å apart. There, at one mean-value k-point, away from Γ, VASP relaxed 16 defect structures with PBEsol, and then, with r²SCAN+rVV10, the best at each charge that the defect held. A relaxation stops, often at its first step in the second functional, once it is predicted to gain under 4 meV more in the first or 8 meV in the second, and that gain is counted. One that runs out of steps may have up to 50 meV left. The size correction (after Kumagai and Oba) uses a static permittivity of 8.8 to 9.4 by axis. Of two sites it is on the one that is lowest at a charge of 0, by 0.01 eV in PBEsol. Its other charges were started only there, and on another site its levels may differ.", "VASP then ran HSE06 on one of the defect's structures and on the perfect cell, with the atoms held. Those are the states that were stable in r²SCAN or might become so, and the hybrid hasn't tested any other charge. The valence-band top is the perfect cell's highest level, moved by r²SCAN's step from its k-point to the true top, and the gap of 2.0 eV is HSE06's by our DFT code.", "An electron that might trap itself beside it wasn't sought. Only the nearest neighbours are listed, so longer bonds may be left out.", "The remaining notes are on the crystal's structure and ground state.", "The gap in r²SCAN+rVV10 is typically 20 to 30% too narrow, by our tests."], "structure": {"cell": {"a": 8.371, "b": 7.25, "c": 6.812}, "sites": [["Cd", "2a", 0, 0.163, 0], ["Cd", "2a", 0, 0.8217, 0.4838], ["Cd", "4b", 0.2439, 0.6624, 0.9828], ["Se", "2a", 0, 0.1649, 0.6116], ["S", "2a", 0, 0.8295, 0.1113], ["S", "4b", 0.2491, 0.3342, 0.1104]], "relaxed_in": "r²SCAN+rVV10", "starting_structure": "a calculated one from the Alexandria database"}, "values": {"host_band_gap_eV": 2.04, "stable_charges": [0], "transition_levels": []}, "ground_state": {"method": "r²SCAN+rVV10", "program": "our DFT code", "energy_above_hull_meV_per_atom": 2, "magnetic_order": "none"}, "notes_on_the_results": {"notes": ["The defect is neutral at every Fermi level, with no level found in the gap. No positive state was found to be stable in the gap. No negative state was found to be stable in the gap.", "Counting from the valence-band top, the study from r²SCAN+rVV10's energies, in the same gap, has no level in the gap.", "At a charge of 0, it has 4 Cd at 2.62 Å, where S had 4 Cd at 2.54 Å."], "on_the_method": {"known_error": "This sort of defect wasn't checked systematically, but donors' levels deeper than 0.1 eV were 0.3 eV from measured ones on average, and anion vacancies' 0.5 eV."}}, "run_times": {"this_property": ["Our DFT code, r²SCAN single point, 2 runs (16 atoms): 15 s (24 k-points) and 40 s (96 k-points) on 4 vCPUs (AMD EPYC).", "Our DFT code, r²SCAN single point with band energies (16 atoms, 24 k-points, bands at 72 k-points): 18 s on 16 vCPUs (AMD EPYC).", "Our DFT code, r²SCAN single point with band energies (16 atoms, 24 k-points, bands at 5 k-points): 21 s on 4 vCPUs (AMD EPYC).", "Our DFT code, HSE06 single point (16 atoms, 36 k-points): 2.8 min on 16 vCPUs (AMD EPYC).", "Our DFT code, r²SCAN single point with band energies (16 atoms, 54 k-points, bands at 4 k-points): 33 s on 4 vCPUs (Intel Xeon Platinum 8259CL).", "Our DFT code, r²SCAN DFPT Γ-point phonons, permittivity and Born charges with their ground state (16 atoms, 36 k-points, 100-point k-mesh for the density and further k-points of its own for the field's response): 7.2 min on 4 vCPUs (Intel Xeon 6975P-C).", "pydefect, finite-size charge corrections, 13 runs: 2 to 3 s each on 4 vCPUs, summing to 29 s.", "Its runs, timed or not, include those on the perfect crystal, and the semilocal search for the defect's structures."]}}